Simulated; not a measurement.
{"formula": "TiNiRuAl", "space_group": "F-43m", "property": "magnetic moments under pressure", "method": {"name": "r²SCAN, from cells of slightly less and more volume with the shape and atoms relaxed, at 0 K", "program": "dft", "known_error": "In our tests of r²SCAN on three strongly magnetic metals, the net moment's fall with pressure was within 12% of the measured one in two of them, but three times too small in YFe₂, and in 29 crystals whose d ln m/d ln V was 1 or more, another meta-GGA found no magnetic order in half, and typically differed by a factor of two in the rest."}, "notes": ["The remaining notes are on the crystal's structure and ground state.", "r²SCAN can give a metal moments that are too large, or that the real one lacks, and can choose the wrong order."], "structure": {"cell": {"a": 5.964}, "sites": [["Ti", "4a", 0, 0, 0], ["Ni", "4c", 0.25, 0.25, 0.25], ["Ru", "4d", 0.75, 0.75, 0.75], ["Al", "4b", 0.5, 0.5, 0.5]], "relaxed_in": "r²SCAN", "starting_structure": "a calculated one from the Open Quantum Materials Database"}, "values": {"log_moment_slope_with_log_volume": 3.05, "hydrostatic_bulk_modulus_GPa": 197}, "ground_state": {"method": "r²SCAN", "program": "dft", "energy_above_hull_meV_per_atom": 33, "magnetic_order": "ferromagnetic"}, "notes_on_the_results": {"notes": ["With 2% less and more volume (steps of 0.02 in ln V), and the shape and atoms relaxed, in the same magnetic order, the pressure changes by +4.11 and −3.77 GPa, which is a bulk modulus of 197 GPa.", "The integral of the spin density's size, which is 0.23 μB per atom, changes by −6.33% when squeezed and by +5.89% when stretched, so d ln m/d ln V is 3.05. The net moment changes by −0.045 and +0.041 μB per formula unit."]}, "run_times": {"this_property": ["r²SCAN relaxation in a fixed cell, 3 runs (4 atoms, 16×16×16 k-mesh, spin-polarised, 1 step): 8 to 11 s each on 16 vCPUs (AMD EPYC), summing to 29 s."]}}